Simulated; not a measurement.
{"material": "amorphous SiO₂/largely crystalline HfO₂ with an oxide layer of 50% Ga and 50% In, at 10.9×10¹⁴ cations/cm²", "family": "thinner and thicker dipole layers between amorphous silica and largely crystalline hafnia", "design": {"dopant": "In", "codopant": "Ga", "share": 50, "cations": 12}, "added_cations_1e14_per_cm2": {"Ga": 5.44, "In": 5.44}, "method": "Learned potentials made this structure. NEP89 quenched the two films, and PET-MAD relaxed them, and then, with every mass set to 25 u, melted the middle of the stack at 5000 K, held it at 3200 K for 4.5 ps, cooled it to 1400 K in 9 ps and then to 100 K, and relaxed it. r²SCAN at 500 eV (PAW, Γ point, dipole correction) then relaxed it for up to 12 steps, towards 0.12 eV/Å. Atoms tagged 0 stayed where the potentials put them, and those tagged 2 moved as one body. The undoped stacks' and crystalline oxides' values were calculated beforehand in the DFT code, with the same PAW files. A threshold shift is the vacuum step of a blank, which is the same stack with a layer of HfO₂, less this stack's. The blank's layer has as many cations as this one. What HSE06 adds to the blank is taken from a blank with eight. No cell was tested for whether bonds still join the silica to the hafnia.", "check_against_measurements": "At this dose the method failed its check. With La, Al and Y, mean shifts from the blank were 0.37 V off, where predicting no shift gives 0.29, though the three came out in the measured order. From the stack with no layer, which wasn't the check's zero, they were 0.20 V off. The measured values were interpolated or scaled from other doses, and the other elements and quantities are unchecked at this one. No measured shift was compared for Ga. No measured shift was compared for In.", "limits": "There is no silicon channel, gate metal or fixed charge, and the layer was put at the interface by hand. The potentials have no explicit long-range electrostatics. PET-MAD's energies favour large dipoles more than r²SCAN's do, so it probably exaggerates differences between layers. The slab's free faces can set its gap. The melt's height is fixed by an assumed volume for each oxide, which the added thickness mostly repeats.", "note": "This is one small glass. Its step scatters from glass to glass by 0.6 to 1.2 V, depending on the layer, so only the mean of many is a prediction. A state's shares are as the DFT code divides it among the atoms, and another division would give other shares.", "zero_of_the_shifts": "The blank only adds HfO₂ to HfO₂, which should shift nothing, yet its vacuum step lies 0.41 ± 0.05 V from that of the stack with no layer, for an unknown cause. So the zero of these shifts is unsure by about that much, and those from the blank were mostly more negative than the measured ones. This layer's mean shift is negative from the blank and positive from the stack with no layer, so the calculation doesn't show which way it moves a threshold.", "threshold_shift_of_all_cells_V": {"mean": -0.045, "standard_error": 0.074, "cells": 126, "mean_from_the_stack_with_no_layer": 0.359}, "r2SCAN": {"vacuum_step_hafnia_less_silica_eV": -2.413, "slab_gap_eV": 1.992, "highest_filled_state_shares": {"O": 0.95, "Si": 0.03, "Hf": 0.0, "In": 0.0, "Ga": 0.02}, "lowest_empty_state_shares": {"O": 0.56, "Si": 0.02, "Hf": 0.05, "In": 0.32, "Ga": 0.05}, "threshold_shift_V": 0.888, "largest_force_left_eV_per_angstrom": 0.084, "dopants": {"Ga": {"effective_coordination_number": 3.98, "oxygen_bond_angstrom": 1.873, "share_of_its_oxygens_on_Si": 0.46, "share_of_its_oxygens_on_Hf": 0.5}, "In": {"effective_coordination_number": 4.97, "oxygen_bond_angstrom": 2.145, "share_of_its_oxygens_on_Si": 0.35, "share_of_its_oxygens_on_Hf": 0.62}}, "Si_O_Si_bridges": 39, "oxygens_on_one_Si": 18, "O_O_bonds": 0}, "structure_from_the_learned_potentials": {"cell_angstrom": [10.5, 10.5, 30.0], "elements": "O O Si Si O O O O O Si O O O Si Si Si O O Si O Si O O Si O Si O Si O O O O O O O Si Si O Si O Si Si Si O O O Si Si O Si O O O O Si O O Si O O O O O O Si O O O O O Si O Hf O O O O Hf Hf Hf O O O O O Hf O Hf O Hf O O O O Hf Hf O O Hf O O O Hf Hf Hf O O O O Hf O O Hf O O Hf Hf O O O O O O O O Hf O Hf O O O O Hf O O O Hf Hf O Hf O O Hf O O In O Ga Ga In In O O O O In O Ga O O O Ga O Ga O O O O In Ga O In O O", "tags": "010111000101001111101011001110110110000000100001010000011011101101010011221212221111212121112222121211121222112221121122122111121112122122211212111111111111111111111111111111", "positions_angstrom": [[4.548, 9.423, 6.318], [9.907, 3.367, 9.417], [1.286, 8.733, 8.927], [0.14, 1.939, 9.898], [6.346, 4.967, 14.926], [3.625, 0.525, 10.506], [8.358, 1.677, 8.488], [8.595, 7.397, 7.782], [8.01, 4.345, 7.593], [4.47, 6.854, 10.309], [7.079, 8.586, 5.828], [1.376, 1.705, 10.995], [4.397, 6.359, 8.705], [4.321, 5.8, 7.208], [6.7, 8.268, 12.067], [9.654, 1.351, 14.129], [9.383, 5.216, 12.785], [4.823, 5.555, 11.268], [8.732, 8.166, 16.786], [0.946, 1.65, 8.47], [9.355, 7.494, 9.268], [2.76, 8.645, 8.24], [5.937, 1.365, 9.726], [4.189, 4.149, 11.784], [8.089, 6.135, 5.602], [7.242, 4.876, 6.249], [7.943, 7.281, 12.4], [4.354, 1.764, 9.781], [7.287, 9.807, 12.241], [6.336, 0.711, 5.346], [5.754, 7.846, 10.8], [3.069, 7.508, 10.727], [6.229, 2.314, 7.386], [5.81, 8.293, 13.507], [2.687, 4.532, 12.357], [0.662, 1.818, 6.859], [0.393, 9.435, 6.252], [3.767, 2.085, 8.32], [6.037, 2.273, 5.788], [2.039, 2.406, 6.284], [8.977, 3.139, 8.057], [6.831, 1.205, 8.386], [2.148, 0.257, 11.129], [0.237, 0.528, 5.953], [6.647, 10.227, 7.765], [4.456, 2.57, 5.647], [3.451, 2.866, 6.903], [9.343, 6.587, 11.874], [1.895, 8.942, 5.81], [2.43, 5.466, 13.642], [9.952, 2.892, 6.774], [6.951, 3.549, 5.276], [3.434, 4.455, 7.185], [9.718, 8.455, 5.659], [8.378, 7.651, 6.194], [4.096, 3.137, 10.567], [1.032, 5.071, 14.342], [3.227, 8.516, 6.666], [8.949, 8.817, 10.134], [2.794, 7.034, 13.459], [2.246, 9.886, 12.488], [3.613, 6.975, 6.338], [5.066, 3.497, 12.944], [10.077, 2.885, 13.726], [6.135, 9.835, 6.268], [9.039, 6.251, 10.3], [0.512, 7.299, 9.104], [7.576, 3.548, 17.162], [0.296, 9.447, 7.865], [5.799, 5.492, 6.642], [10.043, 4.474, 14.03], [1.308, 9.66, 10.229], [1.396, 0.061, 23.194], [5.231, 8.815, 22.715], [6.686, 0.658, 17.463], [0.027, 0.064, 24.667], [1.206, 5.262, 19.262], [9.233, 1.81, 24.294], [1.395, 7.061, 23.193], [9.233, 8.809, 24.297], [5.472, 1.449, 14.986], [8.109, 9.265, 15.818], [6.288, 8.686, 18.894], [1.1, 0.073, 21.064], [5.276, 7.064, 24.673], [7.658, 7.003, 19.263], [8.088, 0.06, 24.722], [5.057, 5.3, 20.625], [2.508, 1.811, 22.91], [10.233, 5.296, 20.603], [1.134, 3.455, 21.043], [4.111, 2.249, 18.798], [0.028, 7.063, 24.667], [8.087, 3.561, 24.721], [3.98, 8.809, 24.298], [6.644, 7.061, 23.199], [6.328, 3.702, 21.107], [10.48, 5.316, 22.71], [4.808, 1.204, 16.917], [7.756, 1.811, 22.911], [3.86, 0.057, 20.367], [9.114, 7.147, 20.676], [3.584, 5.1, 16.863], [1.395, 3.561, 23.193], [4.968, 8.766, 20.564], [8.087, 7.06, 24.724], [5.276, 0.062, 24.671], [7.756, 5.312, 22.91], [1.361, 1.701, 19.083], [5.052, 1.877, 20.599], [7.758, 8.81, 22.911], [5.276, 3.562, 24.673], [3.98, 5.31, 24.299], [9.212, 3.488, 20.581], [2.877, 0.417, 17.333], [3.981, 1.809, 24.3], [7.569, 0.008, 19.27], [3.746, 5.184, 18.91], [10.481, 8.815, 22.71], [5.23, 5.315, 22.716], [6.391, 7.109, 21.007], [0.027, 3.562, 24.665], [2.835, 3.562, 24.721], [9.148, 5.482, 18.751], [8.075, 1.371, 14.636], [10.281, 1.689, 20.505], [1.821, 3.797, 17.2], [6.645, 0.06, 23.199], [6.756, 1.828, 19.608], [3.822, 3.588, 20.944], [1.122, 7.083, 21.028], [2.836, 0.06, 24.722], [2.385, 7.07, 19.296], [10.48, 1.816, 22.708], [2.509, 8.811, 22.907], [1.299, 8.882, 19.147], [9.232, 5.31, 24.295], [6.644, 3.561, 23.199], [5.229, 1.816, 22.715], [2.469, 3.518, 19.474], [3.796, 8.49, 18.716], [2.835, 7.06, 24.72], [10.381, 8.832, 20.625], [2.508, 5.311, 22.908], [6.416, 5.412, 19.084], [7.638, 3.674, 19.252], [7.636, 6.868, 17.012], [1.957, 8.091, 12.103], [7.639, 5.136, 16.213], [6.647, 10.145, 14.562], [1.39, 1.777, 16.893], [8.769, 8.73, 18.41], [9.385, 4.789, 15.536], [0.204, 7.426, 12.149], [6.343, 10.348, 20.994], [5.045, 6.662, 14.42], [9.473, 1.074, 10.556], [5.024, 8.402, 17.344], [4.481, 3.248, 16.382], [10.335, 1.255, 15.71], [9.084, 10.424, 20.673], [2.4, 10.45, 19.211], [2.165, 6.492, 17.249], [5.366, 3.31, 14.687], [9.173, 1.375, 18.627], [3.582, 5.116, 14.771], [3.818, 7.025, 20.778], [4.838, 6.75, 16.535], [0.237, 5.642, 17.115], [9.034, 10.123, 11.477], [10.13, 7.494, 16.452], [8.374, 1.663, 16.692], [9.878, 0.174, 13.105], [5.052, 9.694, 16.101]]}, "structure_after_r2SCAN": {"cell_angstrom": [10.5, 10.5, 30.0], "elements": "O O Si Si O O O O O Si O O O Si Si Si O O Si O Si O O Si O Si O Si O O O O O O O Si Si O Si O Si Si Si O O O Si Si O Si O O O O Si O O Si O O O O O O Si O O O O O Si O Hf O O O O Hf Hf Hf O O O O O Hf O Hf O Hf O O O O Hf Hf O O Hf O O O Hf Hf Hf O O O O Hf O O Hf O O Hf Hf O O O O O O O O Hf O Hf O O O O Hf O O O Hf Hf O Hf O O Hf O O In O Ga Ga In In O O O O In O Ga O O O Ga O Ga O O O O In Ga O In O O", "tags": "010111000101001111101011001110110110000000100001010000011011101101010011221212221111212121112222121211121222112221121122122111121112122122211212111111111111111111111111111111", "positions_angstrom": [[4.548, 9.423, 6.318], [9.899, 3.356, 9.426], [1.286, 8.733, 8.927], [0.123, 1.922, 9.886], [6.217, 4.667, 14.589], [3.625, 0.624, 10.578], [8.358, 1.677, 8.488], [8.595, 7.397, 7.782], [8.01, 4.345, 7.593], [4.447, 6.851, 10.279], [7.079, 8.586, 5.828], [1.335, 1.691, 11.014], [4.397, 6.359, 8.705], [4.321, 5.8, 7.208], [6.713, 8.112, 11.906], [9.55, 1.125, 13.873], [9.286, 5.006, 12.546], [4.743, 5.608, 11.397], [8.582, 7.887, 16.493], [0.946, 1.65, 8.47], [9.363, 7.432, 9.218], [2.76, 8.645, 8.24], [5.94, 1.375, 9.733], [4.033, 4.141, 11.641], [8.089, 6.135, 5.602], [7.242, 4.876, 6.249], [7.951, 7.144, 12.288], [4.366, 1.807, 9.764], [7.232, 9.662, 12.109], [6.336, 0.711, 5.346], [5.802, 7.756, 10.612], [3.076, 7.541, 10.719], [6.229, 2.314, 7.386], [5.766, 8.039, 13.29], [2.486, 4.525, 12.065], [0.662, 1.818, 6.859], [0.393, 9.435, 6.252], [3.767, 2.085, 8.32], [6.037, 2.273, 5.788], [2.039, 2.406, 6.284], [8.977, 3.139, 8.057], [6.831, 1.205, 8.386], [2.144, 0.264, 11.146], [0.237, 0.528, 5.953], [6.647, 10.227, 7.765], [4.456, 2.57, 5.647], [3.451, 2.866, 6.903], [9.334, 6.441, 11.748], [1.895, 8.942, 5.81], [2.23, 5.356, 13.422], [9.952, 2.892, 6.774], [6.951, 3.549, 5.276], [3.434, 4.455, 7.185], [9.718, 8.455, 5.659], [8.378, 7.651, 6.194], [4.111, 3.295, 10.321], [0.863, 4.882, 14.141], [3.227, 8.516, 6.666], [8.914, 8.72, 10.091], [2.659, 6.92, 13.388], [2.246, 9.855, 12.487], [3.613, 6.975, 6.338], [4.79, 3.273, 12.732], [10.006, 2.641, 13.44], [6.135, 9.835, 6.268], [9.039, 6.15, 10.175], [0.512, 7.299, 9.104], [7.358, 3.207, 16.789], [0.296, 9.447, 7.865], [5.799, 5.492, 6.642], [9.916, 4.217, 13.765], [1.318, 9.652, 10.238], [1.074, -0.342, 22.775], [4.909, 8.412, 22.296], [6.451, 0.381, 17.149], [-0.294, -0.338, 24.248], [0.921, 4.883, 18.824], [8.911, 1.407, 23.875], [1.073, 6.658, 22.774], [8.911, 8.406, 23.878], [5.357, 1.146, 14.648], [7.991, 9.103, 15.64], [6.064, 8.33, 18.494], [0.816, -0.328, 20.636], [4.954, 6.661, 24.254], [7.397, 6.613, 18.88], [7.766, -0.343, 24.304], [4.77, 4.926, 20.216], [2.186, 1.408, 22.491], [9.948, 4.916, 20.179], [0.851, 3.072, 20.619], [3.874, 1.887, 18.392], [-0.294, 6.661, 24.248], [7.766, 3.158, 24.302], [3.658, 8.406, 23.879], [6.322, 6.658, 22.78], [6.034, 3.34, 20.695], [10.158, 4.914, 22.291], [4.6, 0.853, 16.546], [7.434, 1.408, 22.492], [3.584, -0.325, 19.954], [8.806, 6.734, 20.331], [3.457, 4.765, 16.497], [1.073, 3.158, 22.774], [4.695, 8.373, 20.154], [7.765, 6.657, 24.305], [4.954, -0.34, 24.253], [7.435, 4.909, 22.491], [1.115, 1.325, 18.666], [4.749, 1.492, 20.196], [7.436, 8.407, 22.492], [4.954, 3.16, 24.254], [3.658, 4.907, 23.88], [8.933, 3.113, 20.173], [2.687, 0.011, 16.964], [3.659, 1.407, 23.881], [7.306, -0.367, 18.925], [3.479, 4.826, 18.561], [10.159, 8.412, 22.292], [4.908, 4.913, 22.297], [6.093, 6.714, 20.59], [-0.294, 3.159, 24.246], [2.513, 3.159, 24.302], [8.876, 5.132, 18.356], [7.955, 1.154, 14.293], [10.01, 1.311, 20.092], [1.708, 3.445, 16.83], [6.323, -0.343, 22.781], [6.508, 1.435, 19.327], [3.53, 3.197, 20.55], [0.82, 6.689, 20.596], [2.514, -0.342, 24.303], [2.136, 6.692, 18.899], [10.158, 1.413, 22.289], [2.187, 8.408, 22.488], [1.046, 8.495, 18.738], [8.91, 4.908, 23.876], [6.322, 3.158, 22.78], [4.907, 1.413, 22.296], [2.2, 3.156, 19.06], [3.569, 8.088, 18.331], [2.513, 6.658, 24.301], [10.067, 8.436, 20.174], [2.186, 4.908, 22.49], [6.14, 5.037, 18.656], [7.342, 3.281, 18.871], [7.461, 6.603, 16.639], [1.901, 8.066, 12.066], [7.467, 4.836, 15.91], [6.532, 9.89, 14.27], [1.307, 1.446, 16.492], [8.617, 8.348, 18.16], [9.208, 4.463, 15.249], [0.205, 7.237, 12.082], [6.053, 9.932, 20.61], [4.92, 6.353, 14.024], [9.458, 1.038, 10.531], [4.801, 8.062, 16.95], [4.318, 2.916, 16.033], [10.169, 1.007, 15.44], [8.804, 10.05, 20.325], [2.112, 10.073, 18.81], [2.001, 6.136, 16.862], [5.279, 2.997, 14.401], [8.909, 1.0, 18.296], [3.4, 4.852, 14.454], [3.525, 6.653, 20.414], [4.693, 6.417, 16.165], [0.077, 5.338, 16.706], [8.995, 10.032, 11.34], [9.964, 7.211, 16.118], [8.179, 1.317, 16.362], [9.872, -0.109, 12.946], [4.88, 9.388, 15.756]]}, "run_times": ["melt and quench of 2 cells with the learned potential PET-MAD, 64 runs (174 atoms): 2,272 to 5,808 s each on 4 vCPUs (AMD EPYC, Intel Xeon).", "r²SCAN relaxation, 127 runs (174 atoms): 98 to 1,355 s each on 16 vCPUs (AMD EPYC, Intel Xeon).", "HSE06 single point, 4 runs (174 atoms): 565 to 763 s each on 16 vCPUs (AMD EPYC)."]}